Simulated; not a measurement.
{"formula": "Sr2GaBi4", "space_group": "I4/mmm", "property": "optical response and colour of a metal", "method": {"name": "r²SCAN+rVV10", "program": "dft", "known_error": "In our tests on 21 metals, its reflectance near 633 nm missed the measured one by 4 percentage points in the median, but by 19 to 28 in copper, TiN and AuAl₂, and in an earlier test by 38 in VN."}, "notes": ["The spectrum is that of independent particles, without local fields or spin–orbit coupling. The free electrons' damping isn't calculated, but taken as 0.1 eV. The transitions between bands are smeared by 0.1 eV, and their lifetimes, which would smooth peaks and dips, are left out.", "A reflectance is a flat surface's at normal incidence, and the colour is that of its mirror reflection in daylight. They and ε are means over polarisations. The film is free-standing and has that mean ε, and the sunlight is AM1.5G. The sphere is far smaller than the wavelength, and a value for a range is a mean over photon energy.", "The lowest plasmon is taken as the first energy at which ε₁ rises through zero with an ε₂ under 2, or under 5 if that zero is sharp. The strongest peak of energy loss can lie far higher. Over 8 eV ε₁ often grazes zero, so the plasmon can be many eV wide, and another zero could have counted. Its energy hasn't been tested against measurement."], "values": {"unscreened_plasma_energy_of_free_electrons_eV": 6.09, "least_unscreened_plasma_energy_over_polarisations_eV": 2.49, "polarisation_of_plasmon_and_onset": "across c", "lowest_plasmon_eV": 11.52, "interband_onset_eV": null, "reflectance_percent": {"450 nm": 70, "550 nm": 72, "633 nm": 73, "650 nm": 73}, "permittivity_at_633_nm": {"ε1": -15, "ε2": 15}, "interband_ε2": {"0.5 eV": 47, "0.75 eV": 31, "1 eV": 25, "1.25 eV": 22, "1.5 eV": 20, "2 eV": 14, "3 eV": 4.0, "5 eV": 5.4}, "plasmonic_quality_−ε1/ε2_at_633_nm": 0.97, "colour_CIELAB": {"L*": 88, "a*": 0, "b*": 2, "C*": 2}, "sunlight_absorbed_by_an_opaque_piece_percent": 27, "daylight_through_a_10_nm_film_percent": 32, "width_of_hyperbolic_range_eV": 0.22, "absorption_of_a_small_sphere_in_water_um2_per_um3": {"400 to 700 nm": 18, "700 to 1350 nm": 2.9}, "mean_interband_ε2_from_800_to_2500_nm": 27}, "structure": {"cell": {"a": 6.715, "c": 10.187}, "sites": [["Sr", "4c", 0, 0.5, 0], ["Ga", "2a", 0, 0, 0], ["Bi", "8f", 0.25, 0.25, 0.25]], "relaxed_in": "r²SCAN+rVV10", "starting_structure": "a calculated one from the Alexandria database"}, "ground_state": {"method": "r²SCAN+rVV10", "program": "dft", "energy_above_hull_meV_per_atom": 103, "magnetic_order": "none"}, "notes_on_the_results": {"notes": ["The free electrons' plasma energy is 6.09 eV (7.2 across c and 2.5 along c). The plasmon is given for light polarised across c, where the crystal conducts best. With the transitions between bands, the lowest plasmon lies at 11.52 eV, where that polarisation's ε₁ rises through zero and ε₂, with the free electrons' part, is 0.55.", "Up to 8 eV, the mean ε₂ of the transitions between bands has a local peak of 6.3 at 3.7 eV. For light polarised across c, the ε₂ of the transitions between bands is already over 1 at 0.3 eV, the lowest energy that is looked at, so no onset is given. A clear window, in which it stays under 1 just above the plasmon, is looked for only where the plasmon lies under 5 eV.", "At 633 nm, by axis, ε is −21 + 12i across c and −2.5 + 21i along c. Depending on the polarisation, it reflects 81% across c and 57% along c, a contrast of 25 points by the unrounded values.", "Between 0.5 and 5 eV, a small sphere of it in water absorbs with its most prominent peak at 3.41 eV, where its cross-section for each volume is 95 μm² per μm³ and ε is −3.8 + 2.7i for the polarisation that absorbs most. The sphere's plasmon needs ε₁ near −3.5 and a small ε₂.", "From 0.74 eV to 0.96 eV the crystal is hyperbolic: ε₁ is negative for one polarisation and positive for another, and in both larger in size than ε₂. The loss matters least at 0.84 eV, where ε is −85 + 41i across c and 19 + 17i along c. Its lower end is set by the positive ε₁, and just beyond it ε is 15 + 16i along c. Its upper end is set by the positive ε₁, and just beyond it ε is 21 + 21i along c."]}, "run_times": {"this_property": ["r²SCAN+rVV10 single point with independent-particle optics (7 atoms, 7×7×7 k-mesh, 121 bands, k·p interpolation between the k-points): 2.2 min on 4 vCPUs (AMD EPYC)."]}}